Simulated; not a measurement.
{"formula": "YbNiGa", "space_group": "Pnma", "property": "plasma frequency and Fermi velocity", "method": {"name": "r²SCAN", "program": "The DFT code and BoltzTraP2 26.3.1", "known_error": "In our tests on 28 metals, its plasma frequencies missed the measured ones by 13% in the median and were mostly too high, most of all in the magnets Fe and FeSn, at 1.7 and 2.6 times the measured."}, "notes": ["BoltzTraP2 interpolated the bands from 2950 irreducible k-points. The sums over the Fermi surface are at 300 K, without spin–orbit coupling. The plasma frequency is Drude's, unscreened. All electrons are taken to have one mean free path λ, which isn't calculated. Correlations that make electrons heavier are left out.", "The remaining notes are on the crystal's structure and ground state.", "One compound that might be among its lowest competing phases, Yb₂Ni₅Ga₅ (structure by analogy, space group Pm, with 36 atoms in its primitive cell), went uncalculated, so the energy above the hull may be too low.", "r²SCAN binds trivalent Yb too weakly, by about 0.6 eV for each Yb atom beyond its usual error, and divalent YbCl₂ by 0.4, in our tests against measurement. It also puts Yb's filled 4f levels too high, which narrows the gap of a compound of divalent Yb or closes it."], "caution": "The crystal's structure or ground state is in some doubt; see the notes after the results.", "structure": {"cell": {"a": 6.772, "b": 4.214, "c": 7.303}, "sites": [["Yb", "4c", 0.0181, 0.25, 0.1885], ["Ni", "4c", 0.2945, 0.25, 0.8952], ["Ga", "4c", 0.1668, 0.25, 0.5742]], "relaxed_in": "r²SCAN", "starting_structure": "a calculated one from the Materials Project"}, "values": {"plasma_frequency_eV": 3.25, "rms_fermi_velocity_1e5_m_per_s": 2.52, "resistivity_times_mean_free_path_1e-16_ohm_m2": 12.9, "lowest_plasma_frequency_eV": 2.35, "highest_plasma_frequency_eV": 3.84, "resistivity_times_mean_free_path_along_best_axis_1e-16_ohm_m2": 9.21, "resistivity_times_mean_free_path_along_worst_axis_1e-16_ohm_m2": 21.8}, "ground_state": {"method": "r²SCAN", "program": "dft", "energy_above_hull_meV_per_atom": 0, "magnetic_order": "none"}, "notes_on_the_results": {"notes": ["The plasma frequency is 3.84 eV along b, 3.37 along a and 2.35 along c, with a root mean square of 3.25. On their own k-mesh, these sums have 1.11 states per eV and atom at the Fermi level.", "The resistivity times λ is 9.21 × 10⁻¹⁶ Ω m² along b, 12.9 along a and 21.8 along c, with a harmonic mean of 12.9.", "The remaining notes are on the crystal's structure and ground state.", "Learned potentials relaxed some other structures of this formula and put them higher, and DFT didn't calculate them, so one may still be lower.", "Spin–orbit coupling takes the ground state's density of states at the Fermi level from 1.08 to 1.72 per eV per atom. So large a change may come from a sharp peak, and is then unreliable."]}, "run_times": {"this_property": ["r²SCAN single point with band energies, 14 runs (12 atoms, 224 k-points): from 13 s (bands at 75 k-points) to 33 s (bands at 590 k-points) on 16 vCPUs (AMD EPYC), summing to 6.0 min.", "BoltzTraP2, band interpolation and Boltzmann transport, 5 runs (12 atoms, 33 bands): from 8 s (75 irreducible k-points) to 68 s (2,950 irreducible k-points) on 4 vCPUs (AMD EPYC), summing to 1.9 min.", "Together these used 1.7 vCPU-hours."]}}